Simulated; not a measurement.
{"material": "amorphous Si₅₀Mg₃₂B₁₈ oxynitride with 6% N", "family": "silicate glasses and oxynitrides", "design": {"base": "Si", "second": "B", "second_percent": 18, "third": "Mg", "third_percent": 32, "fourth": null, "fourth_percent": 0, "nitrogen": 6}, "nominal_atomic_percent": {"B": 7.08, "Mg": 12.58, "N": 3.64, "O": 57.05, "Si": 19.66}, "method": "One cell of this glass, which learned potentials quenched from the melt and DFT then relaxed. One cell's values scatter about the glass's. Springs kept the hot anions from pairing. So fast a quench leaves more disorder than a real glass has, and the composition may really crystallise or unmix. VASP then calculated the cells in r²SCAN+rVV10 at one k-point, without spin. A cell counts as relaxed if no force is over 0.15 eV/Å. A learned potential proposes how the ions follow a strain or a field, and directions in which it slides are pinned. That can leave one cell's modulus a fifth too high. The moduli are Voigt's averages, an upper bound. Neighbours are counted within 1.32 times the cation's usual distance to its three nearest anions, and their means are over the cations. The mean bond length averages each kind of bond's median. The formation energy is from the elements' crystals and molecules, whose runs had their own cutoff and k-meshes, with no correction. The electrons' responses are plain r²SCAN's. The spectrum is of independent electrons on a finer mesh, with the empty bands raised by HSE06's shift. Tauc's line is fitted where α is 30,000 to 200,000 per cm, and no gap is given where it ends well below the cells' lowest transitions. The index is at 633 nm, from ε∞ in a finite field, with that spectrum's dispersion.", "check_against_measurements": {"summary": "Against measurements on dense films and bulk glasses of oxides and oxynitrides, this method's mean error, and its root-mean-square error in a change, were: density 1% low and 5% (45 cases); Young's modulus 18% low and 21% (29 cases); index 1% high and 3% (34 cases); dielectric constant κ 3% low and 37% (76 cases); Tauc gap 13% low and 23% (31 cases, and 1 with no value). Over amorphous materials of all sorts, they were 1% high and 2% for 50 bond lengths, and 1% high and 13% for 53 coordination numbers. No formation energy or thermal conductivity was compared.", "properties": {"density": {"bar": "met", "least_change_taken_as_resolved": "12%"}, "Young's modulus": {"bar": "missed, with an error in a change of 21% (23% among films), against a bar of 11% and 64% for predicting no change", "least_change_taken_as_resolved": "26%"}, "refractive index": {"bar": "missed, with an error in a change of 4.1% among films, against a bar of 3.5% and 19% for predicting no change", "least_change_taken_as_resolved": "7%"}, "dielectric constant κ": {"bar": "missed, with an error in a change of 37% (45% among films), against a bar of 15% and 90% for predicting no change", "least_change_taken_as_resolved": "57%"}, "Tauc gap": {"bar": "missed, with an error in a change of 23%, against a bar of 9% and 39% for predicting no change", "least_change_taken_as_resolved": "26%"}, "mean bond length": {"bar": "missed, with an error in a change of 2.7% among films, against a bar of 2% and 22% for predicting no change", "least_change_taken_as_resolved": "4%"}, "mean coordination number": {"bar": "missed, with an error in a change of 13% (15% among films), against a bar of 10% and 69% for predicting no change", "least_change_taken_as_resolved": "17%"}}}, "atoms_in_the_cell": {"B": 8, "Mg": 13, "N": 4, "O": 59, "Si": 20}, "density_g_per_cm3": 2.61, "youngs_modulus_gpa": 72.569, "mean_coordination": 4.0, "mean_bond_length_angstrom": 1.737, "formation_energy_ev_per_atom": -2.748, "bulk_modulus_gpa": 50.399, "shear_modulus_gpa": 28.797, "failures": [], "structure_from_the_learned_potential": {"cubic_cell_side_angstrom": 10.817, "positions_angstrom": {"B": [[9.419, 0.61, 10.746], [6.591, 9.072, 1.27], [2.201, 9.517, 6.144], [4.298, 6.745, 8.15], [8.253, 2.476, 0.446], [5.377, 4.593, 9.183], [1.613, 3.249, 2.92], [6.016, 4.379, 5.455]], "Mg": [[9.164, 0.348, 7.707], [7.534, 3.127, 3.304], [2.774, 0.951, 1.881], [5.5, 2.548, 0.867], [0.775, 10.294, 10.313], [7.203, 7.716, 10.119], [0.281, 2.866, 9.694], [5.971, 6.397, 1.668], [10.149, 9.244, 5.073], [10.685, 1.347, 3.878], [3.38, 4.822, 10.764], [4.336, 2.655, 3.89], [6.149, 1.516, 6.049]], "N": [[7.907, 6.787, 8.308], [3.568, 6.521, 4.141], [6.526, 0.187, 4.557], [2.811, 3.931, 3.207]], "O": [[1.585, 10.33, 1.298], [8.736, 1.568, 3.572], [8.574, 7.248, 5.454], [0.99, 9.022, 8.979], [7.177, 1.77, 0.282], [8.696, 4.496, 6.96], [1.67, 6.057, 1.969], [5.78, 8.156, 0.745], [7.162, 0.611, 7.58], [3.496, 1.732, 8.312], [4.15, 5.709, 1.545], [8.332, 3.681, 1.185], [9.637, 8.652, 7.329], [8.894, 4.535, 9.565], [5.072, 3.895, 10.264], [3.17, 8.968, 5.415], [6.541, 5.655, 5.425], [1.487, 1.277, 9.93], [4.273, 0.71, 3.061], [2.428, 5.372, 6.404], [8.708, 9.681, 3.439], [4.627, 4.365, 5.548], [7.147, 8.902, 6.788], [10.76, 5.517, 5.687], [7.235, 6.747, 3.074], [10.294, 2.988, 5.503], [0.999, 8.782, 6.285], [8.684, 4.837, 4.259], [10.532, 8.615, 1.932], [4.816, 10.086, 7.463], [4.246, 1.647, 5.762], [9.52, 0.104, 1.216], [1.394, 4.339, 10.759], [10.049, 5.645, 0.857], [3.55, 10.352, 9.794], [9.56, 10.663, 9.668], [7.387, 6.011, 0.293], [6.341, 10.204, 1.963], [4.848, 8.94, 3.545], [9.178, 0.055, 5.628], [1.785, 2.225, 6.276], [0.646, 4.056, 7.754], [0.424, 3.823, 2.388], [3.998, 7.875, 8.87], [4.455, 6.774, 6.806], [1.521, 1.891, 3.074], [2.248, 8.474, 2.994], [5.763, 3.229, 2.651], [0.507, 10.235, 3.822], [6.71, 3.242, 5.322], [6.475, 4.475, 8.379], [3.741, 1.757, 0.315], [2.314, 10.686, 6.795], [4.358, 5.583, 8.918], [6.182, 9.36, 9.222], [0.629, 6.691, 7.915], [9.491, 2.031, 10.712], [10.415, 1.802, 7.926], [7.988, 8.82, 0.944]], "Si": [[3.804, 5.777, 5.664], [1.049, 9.435, 2.514], [8.258, 7.754, 7.015], [7.988, 5.11, 8.298], [6.436, 10.021, 7.681], [7.708, 6.225, 4.45], [3.071, 1.332, 6.768], [8.647, 5.043, 0.312], [0.376, 2.665, 6.871], [3.06, 5.533, 2.747], [5.461, 10.473, 3.349], [8.166, 0.224, 4.313], [3.091, 1.149, 9.791], [9.54, 4.453, 5.585], [3.483, 8.24, 4.002], [4.497, 9.403, 8.937], [9.151, 9.477, 1.877], [0.391, 8.29, 7.767], [0.665, 4.99, 1.27], [0.951, 5.457, 6.953]]}}, "structure_relaxed_by_dft": {"cubic_cell_side_angstrom": 10.772, "positions_angstrom": {"B": [[9.356, 0.592, 10.684], [6.545, 9.039, 1.248], [2.175, 9.484, 6.114], [4.293, 6.724, 8.132], [8.207, 2.445, 0.448], [5.373, 4.558, 9.146], [1.595, 3.232, 2.945], [6.025, 4.371, 5.428]], "Mg": [[9.129, 0.318, 7.653], [7.523, 3.112, 3.274], [2.74, 0.96, 1.886], [5.474, 2.526, 0.888], [0.76, 10.256, 10.261], [7.17, 7.679, 10.067], [0.251, 2.866, 9.643], [5.931, 6.371, 1.662], [10.072, 9.146, 5.031], [10.632, 1.306, 3.894], [3.366, 4.762, 10.726], [4.318, 2.647, 3.889], [6.147, 1.529, 6.027]], "N": [[7.863, 6.759, 8.27], [3.567, 6.497, 4.138], [6.503, 0.197, 4.538], [2.796, 3.914, 3.213]], "O": [[1.566, 10.296, 1.285], [8.708, 1.55, 3.527], [8.579, 7.252, 5.424], [1.021, 8.969, 8.958], [7.138, 1.722, 0.3], [8.682, 4.498, 6.908], [1.641, 6.041, 1.995], [5.724, 8.126, 0.725], [7.136, 0.62, 7.542], [3.491, 1.742, 8.283], [4.117, 5.687, 1.534], [8.282, 3.654, 1.186], [9.579, 8.654, 7.333], [8.866, 4.506, 9.524], [5.077, 3.859, 10.229], [3.152, 8.953, 5.381], [6.54, 5.656, 5.383], [1.461, 1.28, 9.873], [4.253, 0.718, 3.037], [2.444, 5.371, 6.427], [8.658, 9.613, 3.416], [4.637, 4.352, 5.544], [7.094, 8.867, 6.737], [10.753, 5.483, 5.617], [7.218, 6.774, 3.041], [10.239, 2.959, 5.463], [0.984, 8.729, 6.263], [8.662, 4.841, 4.202], [10.492, 8.546, 1.913], [4.771, 10.059, 7.443], [4.243, 1.641, 5.738], [9.475, 0.083, 1.199], [1.374, 4.309, 10.733], [9.986, 5.631, 0.874], [3.545, 10.333, 9.792], [9.51, 10.593, 9.609], [7.326, 5.97, 0.278], [6.318, 10.177, 1.94], [4.86, 8.902, 3.536], [9.167, 0.048, 5.584], [1.785, 2.229, 6.237], [0.632, 4.032, 7.718], [0.399, 3.807, 2.414], [3.966, 7.851, 8.848], [4.478, 6.76, 6.79], [1.504, 1.871, 3.104], [2.281, 8.436, 2.941], [5.739, 3.237, 2.658], [0.511, 10.147, 3.817], [6.726, 3.237, 5.295], [6.459, 4.43, 8.321], [3.69, 1.798, 0.332], [2.283, 10.649, 6.778], [4.361, 5.562, 8.898], [6.166, 9.322, 9.183], [0.559, 6.653, 7.881], [9.443, 2.014, 10.656], [10.365, 1.774, 7.885], [7.945, 8.765, 0.919]], "Si": [[3.81, 5.764, 5.659], [1.053, 9.372, 2.491], [8.218, 7.738, 6.992], [7.965, 5.085, 8.253], [6.395, 9.989, 7.637], [7.703, 6.236, 4.41], [3.063, 1.332, 6.742], [8.598, 5.017, 0.313], [0.369, 2.642, 6.832], [3.041, 5.513, 2.75], [5.445, 10.441, 3.333], [8.136, 0.216, 4.282], [3.066, 1.168, 9.76], [9.513, 4.436, 5.526], [3.488, 8.21, 3.982], [4.476, 9.372, 8.928], [9.109, 9.412, 1.857], [0.377, 8.261, 7.751], [0.646, 4.968, 1.29], [0.945, 5.435, 6.921]]}}, "run_times": ["melt and quench on the learned potential PET-MAD-S 1.6 (with VASP's single points, to correct its pressure), 6 runs (97 to 104 atoms): 5,270 to 7,382 s each on 4 vCPUs (AMD EPYC).", "r²SCAN+rVV10 relaxation in VASP, 6 runs (97 to 104 atoms): 230 to 610 s each on 16 vCPUs (AMD EPYC).", "r²SCAN response to a field in VASP, 4 runs (97 to 99 atoms): 897 to 1,469 s each on 16 vCPUs (AMD EPYC).", "r²SCAN+rVV10 force constants in VASP, 4 runs (97 to 99 atoms): 308 to 600 s each on 16 vCPUs (AMD EPYC, Intel Xeon).", "r²SCAN+rVV10 elastic constants in VASP, 6 runs (97 to 104 atoms): 604 to 1,084 s each on 16 vCPUs (AMD EPYC, Intel Xeon).", "HSE06 levels in VASP, 4 runs (97 to 99 atoms): 82 to 151 s each on 16 vCPUs (AMD EPYC, Intel Xeon).", "r²SCAN optical spectrum in VASP, 4 runs (97 to 99 atoms): 437 to 577 s each on 16 vCPUs (AMD EPYC).", "r²SCAN response to a field in VASP (again, by damped steps, as the Born charges had missed their sum rule) (99 atoms): 2,113 s on 16 vCPUs (AMD EPYC)."]}